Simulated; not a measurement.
{"formula": "Sr5Cd2Sb5F", "space_group": "Cmcm", "property": "band gap", "method": {"name": "HSE06, without phonons or spin–orbit coupling, but for the values that name the coupling", "program": "dft", "known_error": "In our tests HSE06 closed several narrow gaps, of up to 0.3 eV, and an optical one of 0.75 eV. A zero can also be false where the real crystal has a lower symmetry."}, "notes": ["The calculation keeps the crystal's symmetry, so it could miss a gap that needs orbitals or charges to order, or atoms to pair."], "caution": "The crystal's structure or ground state is in some doubt; see the notes after the results.", "structure": {"cell": {"a": 4.753, "b": 22.161, "c": 14.777}, "sites": [["Sr", "4a", 0, 0, 0], ["Sr", "4c", 0, 0.0976, 0.25], ["Sr", "4c", 0, 0.8988, 0.25], ["Sr", "8f", 0, 0.2716, 0.12], ["Cd", "8f", 0, 0.3686, 0.586], ["Sb", "4c", 0, 0.7068, 0.25], ["Sb", "8f", 0, 0.1494, 0.5189], ["Sb", "8f", 0, 0.4954, 0.6546], ["F", "4c", 0, 0.3444, 0.25]], "relaxed_in": "r²SCAN+rVV10", "starting_structure": "a measured one from the Crystallography Open Database"}, "values": {"band_gap_eV": 0.0, "band_gap_with_spin_orbit_eV": 0.0}, "ground_state": {"method": "r²SCAN+rVV10", "program": "dft", "energy_above_hull_meV_per_atom": 0, "band_gap_eV": 0.0, "band_gap_with_spin_orbit_eV": 0.0, "magnetic_order": "none"}, "notes_on_the_results": {"notes": ["The bands touch, cross or nearly do, so any gap is under 0.05 eV.", "The band edges aren't followed once the gap has closed, so how far the bands overlap or have crossed is unknown.", "When HSE06 is made self-consistent with spin–orbit coupling, any gap is still under 0.05 eV.", "The remaining notes are on the crystal's structure and ground state.", "The ground state's bands, in r²SCAN+rVV10, touch or overlap only slightly, and that functional can close a real gap."]}, "run_times": {"this_property": ["HSE06 single point with band energies, 2 runs (26 atoms, bands at 6 k-points): 50 s (10 k-points) and 61 s (20 k-points) on 32 vCPUs (Intel Xeon).", "HSE06+SOC single point with band energies (26 atoms, 20 k-points, bands at 2 k-points): 8.3 min on 16 vCPUs (AMD EPYC).", "Together these used 3.2 vCPU-hours."]}}